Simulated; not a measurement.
{"formula": "C6H8O5", "space_group": "P2/c", "property": "spin–orbit splittings at the band edges", "method": {"name": "r²SCAN with spin–orbit coupling", "program": "dft", "known_error": "In our tests on 11 semiconductors with no atom heavier than tellurium, r²SCAN's split-off energies were typically 5% under the measured ones (in Carrier and Wei, arXiv:cond-mat/0403409), while its gaps are usually too narrow, and its spin splittings have had only one test against measurement (Sakano et al., arXiv:1205.3005)."}, "notes": ["The bands, and so the gap, were made self-consistent with spin–orbit coupling, with no atom moved.", "The crystal has an inversion, which with time reversal keeps every level twofold, so no band's spins are split.", "Coordinates of k are in the reciprocal axes of the conventional cell.", "The remaining notes are on the crystal's structure and ground state.", "In a crystal of molecules, the gap in r²SCAN+rVV10 was typically 35 to 45% narrower than by G₀W₀ in our tests."], "values": {"r²SCAN_gap_without_the_coupling_eV": 3.09, "r²SCAN_gap_with_the_coupling_eV": 3.09, "valence_top_at": "Γ", "conduction_bottom_at": "zone-boundary point k = (0.5, 0.5, 0)", "valence_spin_splitting_meV": 0, "valence_spin_splitting_coefficient_α_eV_Å": 0, "conduction_spin_splitting_meV": 0, "conduction_spin_splitting_coefficient_α_eV_Å": 0}, "structure": {"cell": {"a": 13.313, "b": 3.52, "c": 16.585, "beta": 128.51}, "sites": [["C", "4g", 0.0614, 0.1204, 0.1008], ["C", "4g", 0.0698, 0.0429, 0.4636], ["C", "4g", 0.13, 0.0752, 0.064], ["C", "4g", 0.3708, 0.4107, 0.9312], ["C", "4g", 0.4333, 0.4455, 0.3951], ["C", "4g", 0.4366, 0.355, 0.0358], ["H", "4g", 0.0555, 0.2011, 0.8096], ["H", "4g", 0.0723, 0.3728, 0.2131], ["H", "4g", 0.2245, 0.0035, 0.4774], ["H", "4g", 0.2315, 0.1403, 0.1138], ["H", "4g", 0.2704, 0.3319, 0.8768], ["H", "4g", 0.2779, 0.3625, 0.2568], ["H", "4g", 0.4293, 0.0936, 0.1373], ["H", "4g", 0.4422, 0.3198, 0.7513], ["O", "2e", 0, 0.6306, 0.25], ["O", "2f", 0.5, 0.8476, 0.25], ["O", "4g", 0.1268, 0.7684, 0.7014], ["O", "4g", 0.1348, 0.0866, 0.4246], ["O", "4g", 0.3714, 0.214, 0.0684], ["O", "4g", 0.3708, 0.3887, 0.2922]], "relaxed_in": "r²SCAN+rVV10", "starting_structure": "a measured one from the Crystallography Open Database"}, "ground_state": {"method": "r²SCAN+rVV10", "program": "dft", "energy_above_hull_meV_per_atom": 173, "magnetic_order": "none"}, "notes_on_the_results": {"notes": ["Without the coupling, neither edge is a threefold level that lies clear of the other bands, so no split-off energy is given.", "The remaining notes are on the crystal's structure and ground state.", "Its volume ends 6% smaller than in the measured structure from which it began. The calculation leaves out thermal and zero-point expansion."]}, "run_times": {"this_property": ["r²SCAN single point, 2 runs (76 atoms): 10 s (20 k-points) and 21 s (72 k-points) on 16 vCPUs (Intel Xeon).", "r²SCAN single point with band energies, 3 runs (76 atoms, 20 k-points): from 9 s (bands at 20 k-points) to 40 s (bands at 70 k-points) on 16 vCPUs, summing to 71 s.", "r²SCAN+SOC single point with band energies (76 atoms, 20 k-points, with a search for the band edges over many further k-points): 21 s on 16 vCPUs (AMD EPYC).", "Together these used 33 vCPU-minutes."]}}